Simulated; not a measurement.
{"formula": "Rb3KTl2H6", "space_group": "P-3m1", "property": "relaxed structure and formation energy", "method": {"name": "r²SCAN", "program": "dft", "known_error": "On compounds other than oxides and halides in our tests, it missed measured formation enthalpies by 0.06 eV per atom and volumes by 1.6% on average. Its competing phases and elements may have used any of our builds. Put on one zero, their energies agreed within 0.13 meV per atom in nine of ten, but about one magnetic run in fifty ended in another state."}, "notes": ["A learned potential took the relaxation's first steps, and DFT finished it. No distortion of lower symmetry was looked for, except any that an order of spins or orbitals brings, so the crystal may be unstable against one.", "The values with spin–orbit coupling rest on a further run, with no atom moved. All the others leave it out.", "The hull is built from a list of measured and predicted phases of these elements, in the same method. Most of those were relaxed by a learned potential and then loosely by DFT, which in a few left the potential's cell as it was.", "Without spin–orbit coupling, which lowers free atoms of Tl, Pb, Bi and Po, the cohesive energy is too high.", "The formation energy leaves out zero-point energy, which matters with so much hydrogen.", "A label such as Rb1 counts that element's sites, in the structure's order.", "The formation energy is relative to bcc Rb, bcc K, hcp Tl and H₂ molecules.", "Our list of phases has no other structure of this formula, so none was compared.", "The gap in r²SCAN is typically 20 to 30% too narrow, by our tests."], "structure": {"cell": {"a": 6.39, "c": 7.837}, "sites": [["Rb", "1a", 0, 0, 0], ["Rb", "2d", "1/3", "2/3", 0.342], ["K", "1b", 0, 0, 0.5], ["Tl", "2d", "1/3", "2/3", 0.8568], ["H", "6i", 0.1876, 0.8124, 0.7003]], "relaxed_in": "r²SCAN", "before_relaxation": {"source": "a calculated one from the Alexandria database", "space_group": "P-3m1", "cell": {"a": 6.405, "c": 7.819}, "sites": [["Rb", "1a", 0, 0, 0], ["Rb", "2d", "1/3", "2/3", 0.3449], ["K", "1b", 0, 0, 0.5], ["Tl", "2d", "1/3", "2/3", 0.8604], ["H", "6i", 0.1866, 0.8134, 0.7011]]}}, "values": {"formation_energy_eV_per_atom": -0.185, "energy_above_hull_meV_per_atom": 0, "cohesive_energy_eV_per_atom": 1.96, "band_gap_eV": 2.13, "gap_is_direct": false, "least_direct_gap_eV": 2.65, "density_g_per_cm3": 4.26, "volume_Å3_per_atom": 23.1, "magnetic_order": "none", "formation_energy_with_spin_orbit_eV_per_atom": -0.184, "band_gap_with_spin_orbit_eV": 2.09, "least_direct_gap_with_spin_orbit_eV": 2.37, "dimensions_of_bonding": 3, "is_polar": false, "nearest_neighbours_Å": {"Tl–H": 2.03, "K–H": 2.6, "Rb–H": 3.13}, "neighbours": {"Rb1": "6 H at 3.13 Å", "Rb2": "9 H (6 at 3.22 and 3 at 3.24 Å)", "K": "6 H at 2.60 Å [KH₆ octahedron]", "Tl": "3 H at 2.03 Å [TlH₃ trigonal pyramid]", "H": "1 Tl at 2.03 Å, 1 K at 2.60 Å and 4 Rb (1 at 3.13, 2 at 3.22 and 1 at 3.24 Å)"}, "shortest_distances_of_other_pairs_Å": {"Rb–Tl": 3.8, "Rb–K": 3.89}, "lowest_mixture_of_other_formulas": [{"formula": "RbH", "space_group": "Fm-3m", "share_of_atoms": 0.5, "formation_energy_eV_per_atom": -0.257, "structure_is_from": "the Materials Project"}, {"formula": "KH", "space_group": "Fm-3m", "share_of_atoms": 0.167, "formation_energy_eV_per_atom": -0.292, "structure_is_from": "the Materials Project"}, {"formula": "H2", "share_of_atoms": 0.167}, {"formula": "Tl", "share_of_atoms": 0.167}], "energy_above_that_mixture_meV_per_atom": -8}, "notes_on_the_results": {"notes": ["No moments survive from a start with parallel spins.", "The band gap is indirect, from Γ to K. The least direct gap lies at a point near k = (0.31, 0.31, 0). Here k is in the reciprocal axes of the conventional cell."]}, "run_times": {"relaxation_and_ground_state": ["The learned potential PET-MAD, first guess at the structure, which DFT may not use (12 atoms): 12 s on 4 vCPUs (AMD EPYC).", "r²SCAN single point, 3 runs (12 atoms): from 6 s (18 k-points) to 14 s (144 k-points) on 4 vCPUs (Intel Xeon), summing to 31 s.", "r²SCAN relaxation (12 atoms, 36 k-points, 5 steps): 23 s on 4 vCPUs (Intel Xeon).", "r²SCAN single point with band energies, 4 runs (12 atoms, 36 k-points): from 6 s (bands at 9 k-points) to 12 s (bands at 59 k-points) on 4 vCPUs (Intel Xeon), summing to 37 s.", "r²SCAN+SOC single point with band energies (12 atoms, 18 k-points, bands at 12 k-points): 10 s on 16 vCPUs (Intel Xeon).", "Together these used 9.5 vCPU-minutes."]}}